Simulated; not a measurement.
{"formula": "LaCoSi", "space_group": "P4/nmm", "property": "altermagnetism and spin splitting", "method": {"name": "r²SCAN+rVV10", "program": "dft", "known_error": "Its classing of a given order agreed with a second analysis for all 137 antiferromagnets in our tests, so it is as sure as the calculated order and structure."}, "notes": ["In the calculated order, spins are opposed in half of the Co–Co pairs at 2.86 Å and in all at 4.05 Å. The real crystal's pattern can be another.", "The remaining notes are on the crystal's structure and ground state.", "r²SCAN+rVV10 can give a metal moments that are too large, or that the real one lacks, and can choose the wrong order."], "caution": "The crystal's structure or ground state is in some doubt; see the notes after the results.", "values": {"is_altermagnet": false, "largest_spin_moment_within_a_sphere_μB": 0.84}, "structure": {"origin_choice": 2, "cell": {"a": 4.048, "c": 7.217}, "sites": [["La", "2c", 0.25, 0.25, 0.3099], ["Co", "2a", 0.75, 0.25, 0], ["Si", "2c", 0.25, 0.25, 0.8405]], "relaxed_in": "r²SCAN+rVV10", "starting_structure": "a calculated one from the Materials Project"}, "ground_state": {"method": "r²SCAN+rVV10", "program": "dft", "energy_above_hull_meV_per_atom": 0, "magnetic_order": "antiferromagnetic", "kind_of_order_is_decided_in_this_method": false}, "notes_on_the_results": {"notes": ["It isn't an altermagnet, since a translation takes one spin's atoms to the other's, which makes the two spins' bands the same at every k-point. None of the orders that were searched is one.", "The remaining notes are on the crystal's structure and ground state.", "Learned potentials relaxed some other structures of this formula and put them higher, and DFT didn't calculate them, so one may still be lower.", "The magnetic order is undecided, since the lowest states are too close to rank with confidence.", "In its magnetic order, a distortion strains the crystal by up to 1.0%, which is averaged out in the structure that is given."]}}